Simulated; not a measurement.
{"formula": "RuRh2Pt", "space_group": "R-3m", "property": "electric field gradients and quadrupole couplings", "method": {"name": "r²SCAN", "program": "dft", "known_error": "These runs use's own PAW data, which differ from the ground state's."}, "notes": ["The gradients are for atoms at rest. Vzz is the tensor's principal value of largest size. A coupling is the size of eQVzz/h, for the isotope's tabulated quadrupole moment Q (Stone, IAEA, INDC(NDS)-0833, 2021).", "Spin–orbit coupling is left out, which can move the gradients at and beside Pt. In our tests it moved some heavy elements' by next to nothing, and Bi's in Bi₂Se₃ by over half.", "We haven't compared a gradient at Pt with measurement, so the known error doesn't cover it."], "caution": "Some of these results are doubtful; see the notes after them.", "values": {"sites": {"Ru": {"Vzz_1e21_V_per_m2": 1.49, "asymmetry": 0.0, "isotope": "101Ru", "quadrupole_coupling_size_MHz": 16.6, "highest_NQR_line_MHz": 4.98}, "Rh": {"Vzz_1e21_V_per_m2": 1.12, "asymmetry": 0.0}, "Pt": {"Vzz_1e21_V_per_m2": 1.45, "asymmetry": 0.0, "Vzz_axis": "along c"}}}, "structure": {"cell": {"a": 2.701, "c": 26.716}, "sites": [["Ru", "3a", 0, 0, 0], ["Rh", "6c", 0, 0, 0.2537], ["Pt", "3b", 0, 0, 0.5]], "relaxed_in": "r²SCAN", "starting_structure": "a calculated one from the Alexandria database"}, "ground_state": {"method": "r²SCAN", "program": "dft", "energy_above_hull_meV_per_atom": 16, "magnetic_order": "none"}, "notes_on_the_results": {"notes": ["At Pt, a coarser mesh of k-points changes the gradient by 10%.", "By Löwdin's projections in the DFT code, Pt's d orbitals hold 8.92 electrons, and dxy + dx²−y² − (dxz + dyz)/2 − dz² is −0.12, with z along the axis of Vzz. These counts move charge from anions to cations, so they compare only between sites with like neighbours, and to about 0.03 electron. A positive imbalance makes Vzz more positive, but uneven p orbitals, which aren't counted, often outweigh it.", "The gradient at Pt is what is left of large parts that cancel.", "At Ru and Rh, a coarser mesh of k-points may change the gradient by up to a quarter, or by 0.04 × 10²¹ V/m² where it is small.", "The remaining notes are on the crystal's structure and ground state.", "The crystal lies 16 meV per atom above another structure of this formula, one from our own calculations in space group P4/mmm."]}, "run_times": {"this_property": ["r²SCAN single point with electric field gradients (4 atoms, 21,296 k-points): 1.7 min on 4 vCPUs (Intel Xeon).", "r²SCAN single point with electric field gradients on a coarser k-mesh as a check (4 atoms, 8,192 k-points): 80 s on 4 vCPUs (Intel Xeon).", "r²SCAN single point (4 atoms, 3,456 k-points): 31 s on 4 vCPUs (Intel Xeon).", "Together these used 14 vCPU-minutes."]}}